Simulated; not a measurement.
{"formula": "BaSi4O9", "space_group": "P-6c2", "property": "point defect", "of": {"defect": "Al on Si's site", "site": ["Si", "2c", "1/3", "2/3", 0]}, "method": {"name": "HSE06 supercell at one k-point, with the atoms relaxed from where r²SCAN left them after a search in PBEsol, and corrected for its size, with r²SCAN's changes of energy in a larger supercell of 224 atoms", "program": "VASP 6.6.1, with our DFT code for the band gap and the permittivities, and pydefect 0.10.1 for the correction", "known_error": "Only two deep acceptors' levels were checked, which were 0.06 and 0.13 eV deeper than measured; it binds localised holes less deeply than our study in r²SCAN, by up to 2 eV in the widest gaps; those tests had no larger supercell and no relaxation in the hybrid."}, "notes": ["Each charge's spin was chosen in PBEsol, at a k-point that splits degenerate levels, so a higher one may be the true one. Only the nearest neighbours are listed, so longer bonds may be left out. An element's sites are numbered in the order in which the structure lists them.", "The remaining notes are on the crystal's structure and ground state.", "The gap in r²SCAN is typically 20 to 30% too narrow, by our tests."], "caution": "Some of these results are doubtful; see the notes after them.", "structure": {"cell": {"a": 6.511, "c": 9.376}, "sites": [["Ba", "2a", 0, 0, 0], ["Si", "2c", "1/3", "2/3", 0], ["Si", "6k", 0.4544, 0.0328, 0.25], ["O", "6k", 0.4024, 0.2567, 0.25], ["O", "12l", 0.1102, 0.4395, 0.107]], "relaxed_in": "r²SCAN", "starting_structure": "a calculated one from the Materials Project"}, "values": {"host_band_gap_eV": 6.19, "stable_charges": null, "transition_levels": [{"charges": "+1/0", "above_valence_band_eV": null, "below_conduction_band_eV": null}, {"charges": "0/-1", "above_valence_band_eV": null, "below_conduction_band_eV": null}]}, "ground_state": {"method": "r²SCAN", "program": "our DFT code", "energy_above_hull_meV_per_atom": 9, "magnetic_order": "none"}, "notes_on_the_results": {"notes": ["Charges from +1 to −1 were calculated, in a supercell of 84 atoms whose images lie 11.3 Å apart. There, at one mean-value k-point, away from Γ, VASP relaxed 25 defect structures with PBEsol, and then, with r²SCAN, the best at each charge that the defect held. A relaxation stops, often at its first step in the second functional, once it is predicted to gain under 4 meV more in the first or 8 meV in the second, and that gain is counted. One that runs out of steps may have up to 50 meV left. The size correction (after Kumagai and Oba) uses a static permittivity of 7.6 to 8.3 by axis. Each of two sites of Si had its own search through the charges. The numbers here are for the site Si1, on which the defect costs least in r²SCAN, to within 0.05 eV, at a charge of 0.", "VASP then relaxed the perfect cell and four of the defect's structures in HSE06, on the same lattice. The perfect cell's atoms moved by up to 0.01 Å, which gained 0.01 eV, and the defect's structures were given the same moves beforehand. The valence-band top is the perfect cell's highest level, moved by r²SCAN's step from its k-point to the true top, and the gap of 6.2 eV is HSE06's by our DFT code.", "With r²SCAN, VASP also relaxed the states that are stable or nearly so in a larger supercell, of 224 atoms whose images lie 14.7 Å apart, and corrected them likewise. That changed their energies by −0.01 eV at 0 and −0.02 eV at −1. HSE06 wasn't run in that cell, and its energies at those charges are given the same changes.", "As the Fermi level rises through the gap, the defect's charge seems to go from +1 to 0, then −1. (+1/0) isn't settled: at a charge of 0, the study in r²SCAN, with self-interaction taken out, traps its hole, and the hybrid binds it less than that study does, and by under 0.6 eV if at all, starting from a structure from that study. The charge of +1 may not be stable at all, since the state at a charge of 0 may lie lower. (0/−1) isn't settled: at a charge of 0, the study in r²SCAN, with self-interaction taken out, traps its hole, and the hybrid binds it less than that study does, and by under 0.6 eV if at all, starting from a structure from that study. Whatever that state's energy, the charges +1 and −1 cross 0.35 eV above the valence-band top and 5.83 eV below the conduction-band bottom, so the acceptor level is at least that deep.", "Counting from the valence-band top, the study from r²SCAN's energies, in the same gap, has (0/−1) at 1.49 eV. That study's energy at a charge of 0 isn't plain r²SCAN's, whose self-interaction tends to spread a carrier. The trapped hole's energy is taken from its orbital, as calculated in the same structure without that carrier.", "At a charge of −1, it has 6 O at 1.87 Å, where Si had 6 O at 1.78 Å. At a charge of +1, with two unpaired electrons and 68% of the atoms' spin on three O, it has 6 O at 1.79 to 1.95 Å, where Si had 6 O at 1.78 Å.", "The defect's own relaxation in HSE06 gained 0.29 eV at +1 and 0.01 eV at −1. With self-interaction taken out, the study in r²SCAN traps a hole 1.49 eV from the valence-band top, at a charge of 0. Methods can differ by half an eV or more on such a carrier, even on one structure.", "The levels on the other site are only for information, and are from r²SCAN's energies in the first supercell, counted from HSE06's valence-band top. On Si2 it costs 0.60 eV more in mid-gap, and has (0/−1) at 1.85 eV.", "These further numbers aren't settled. A state at a charge of 0 isn't counted, since a carrier is bound less than in r²SCAN with its self-interaction taken out. If it is counted, then by HSE06's own states, at +1, 0 and −1, (+1/0) lies 0.11 eV above the valence-band top, and (0/−1) lies 0.60 eV above the valence-band top.", "No starting structure put a second hole into the first one's distortion, so a state with two may lie lower than any here, which would deepen its level or add one.", "HSE06 often makes so wide a gap too narrow, by a few tenths of an eV or, in the widest, by over 2 eV, so levels may lie further from one edge or both than is given, and one just inside the true gap may be missed."]}, "run_times": {"this_property": ["Our DFT code, r²SCAN single point (28 atoms, 48 k-points): 16 s on 4 vCPUs (Intel Xeon 6975P-C).", "Our DFT code, HSE06 single point with band energies (28 atoms, 18 k-points, bands at 2 k-points): 70 s on 16 vCPUs (AMD EPYC).", "Our DFT code, r²SCAN single point with band energies (28 atoms, 75 k-points, bands at 4 k-points): 17 s on 4 vCPUs (AMD EPYC).", "Our DFT code, r²SCAN DFPT Γ-point phonons, permittivity and Born charges with their ground state (28 atoms, 48 k-points, further k-points of its own for the field's response): 5 s on one H100 GPU.", "pydefect, finite-size charge corrections, 37 runs: 2 to 3 s each on 4 vCPUs, summing to 78 s.", "Its runs, timed or not, include those on the perfect crystal, and the semilocal search for the defect's structures."]}}